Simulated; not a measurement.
{"formula": "RbPuTe4", "space_group": "P4/nbm", "property": "effective masses", "method": {"name": "r²SCAN+rVV10 without spin–orbit coupling or phonons, as the bare bands' conductivity masses, averaged over each edge's carriers at 300 K", "program": "The DFT code and BoltzTraP2 26.3.1"}, "notes": ["A carrier's mass is the harmonic mean over directions.", "The distance to the next band is the least at one k-point, among the states within 0.1 eV of the edge.", "The masses are averaged over magnetic domains.", "The moments are held in their order, which a real crystal may have lost at 300 K. Another order, even of nearly the same energy, can halve or double a heavy mass.", "Values are capped at 50 mₑ. A heavier mass is only rough, and the interpolation's noise can make it far too light.", "In reality an actinide's 5f bands are much changed by spin–orbit coupling and by correlation, which are left out, so the figures for any edge that is made of them are only a rough guide.", "The remaining notes are on the crystal's structure and ground state.", "A partly filled 5f shell has several states in r²SCAN, and a calculation can end in one that is up to 0.1 eV per atom above the lowest, with another gap and another ranking of the magnetic orders.", "With moments on an open 5f shell, the gap in r²SCAN+rVV10 was typically one to two thirds of HSE06's in our tests, both without spin–orbit coupling, which may narrow them.", "With spin–orbit coupling a gap in r²SCAN+rVV10 is usually too narrow, so it needn't be nearer the real one than the gap without.", "r²SCAN+rVV10 can choose the wrong magnetic order, or give one to a crystal that really has none."], "caution": "Some of these results are doubtful; see the notes after them.", "values": {"electron_mass_mₑ": 5.7, "electron_masses_by_direction_mₑ": {"in the ab plane": 3.8, "along c": "over 50"}, "electron_density_of_states_mass_mₑ": 5.8, "effective_density_of_conduction_states_at_300_K_per_cm3": 3.5e+20, "distance_to_the_next_conduction_band_of_its_spin_eV": 0.0, "hole_mass_mₑ": 5.8, "hole_masses_by_direction_mₑ": {"in the ab plane": 3.9, "along c": "over 50"}, "hole_density_of_states_mass_mₑ": 7.7, "effective_density_of_valence_states_at_300_K_per_cm3": 5.4e+20, "distance_to_the_next_valence_band_of_its_spin_eV": 0.0}, "structure": {"origin_choice": 2, "cell": {"a": 6.9, "c": 9.037}, "sites": [["Rb", "2a", 0.25, 0.25, 0], ["Pu", "2b", 0.25, 0.25, 0.5], ["Te", "8m", 0.107, 0.893, 0.2931]], "relaxed_in": "r²SCAN+rVV10", "starting_structure": "a calculated one from the Alexandria database"}, "ground_state": {"method": "r²SCAN+rVV10", "program": "dft", "energy_above_hull_meV_per_atom": 0, "magnetic_order": "antiferromagnetic"}, "notes_on_the_results": {"notes": ["Electrons: 3.83 mₑ in the ab plane and 760 along c, with a harmonic mean of 5.74. Their density-of-states mass, with all bands and valleys, is 5.75 mₑ. At the edge's own wavevector, the next band of its spin lies 0.25 eV higher. Among the states within 0.1 eV of the edge, that vertical distance falls to zero.", "Holes: 3.94 mₑ in the ab plane and 150 along c, with a harmonic mean of 5.83. Their density-of-states mass, with all bands and valleys, is 7.71 mₑ. At the edge's own wavevector, the next band of its spin lies 0.03 eV lower. Among the states within 0.1 eV of the edge, that vertical distance falls to zero.", "The gap of these bands, 0.55 eV, is well under HSE06's, 1.19, so their edges may be other states than the real ones, or have other shapes.", "The magnetic cell is twice as large as the crystal's primitive cell. That folds the bands, so the next band can be the same one, brought from another wavevector.", "The remaining notes are on the crystal's structure and ground state.", "The ground state's moments on plutonium are the spins alone, without the orbital moments that spin–orbit coupling brings. The real moments on plutonium, and their order, may be quite different, or they may vanish.", "In its magnetic order, a distortion shifts atoms by up to 0.01 Å, which is averaged out in the structure that is given.", "The ground state's band edges weren't searched for again with spin–orbit coupling, so its gap with that may be too wide."], "on_the_method": {"known_error": "We have no test on magnets or on bands as narrow as its electrons' and holes', whose masses depend strongly on the functional, and whose real carriers often hop as small polarons."}}, "run_times": {"this_property": ["r²SCAN+rVV10 single point with band energies, 7 runs (24 atoms, 48 k-points, spin-polarised): from 7.8 min (bands at 1 k-point) to 26 min (bands at 146 k-points) on 16 vCPUs (Intel Xeon), summing to 1.9 h.", "BoltzTraP2, band interpolation and Boltzmann transport (24 atoms, 24 bands, 567 irreducible k-points): 20 s on 4 vCPUs (Intel Xeon).", "Together these used 30 vCPU-hours."]}}